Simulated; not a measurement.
{"formula": "La3Au3Bi4", "space_group": "I-43d", "property": "point defect", "of": {"defect": "C on Bi's site"}, "method": {"name": "r²SCAN+rVV10 supercell at one k-point, searched from several starting structures in PBEsol, corrected for its size, and set against HSE06's band edges", "program": "VASP 6.6.1, with our DFT code for the band edges and the permittivity, and pydefect 0.10.1 for the correction", "known_error": "Twenty-four acceptors' levels were 0.26 eV from measured ones on average, and mostly too deep; formation energies were 0.5 eV off for Schottky and Frenkel pairs, nearly all in halides, and a like calculation of neutral oxygen vacancies was 0.8 eV off."}, "notes": ["Charges from +1 to −1 were calculated, in a supercell of 60 atoms whose images lie 10.3 Å apart. There, at one mean-value k-point, away from Γ, VASP relaxed ten defect structures with PBEsol, and then, with r²SCAN+rVV10, the best at each charge that the defect held. A relaxation stops, often at its first step in the second functional, once it is predicted to gain under 4 meV more in the first or 8 meV in the second, and that gain is counted. One that runs out of steps may have up to 50 meV left. The size correction (after Kumagai and Oba) uses a static permittivity of 34.", "The remaining notes are on the crystal's structure and ground state.", "The ground state's band edges weren't searched for again with spin–orbit coupling, so its gap with that may be too wide. The ground state's two gaps alone don't show whether spin–orbit coupling has inverted the bands.", "Without spin–orbit coupling, the gap in r²SCAN+rVV10 of a compound of Pb, Bi or Po can be far wider than the real one, as it is in PbTe and Bi₂Te₃.", "With spin–orbit coupling a gap in r²SCAN+rVV10 is usually too narrow, unless the bands are inverted, so it needn't be nearer the real one than the gap without."], "caution": "Some of these results are doubtful; see the notes after them.", "values": {"host_band_gap_eV": 0.77, "stable_charges": [1, 0, -1], "transition_levels": [{"charges": "+1/0", "above_valence_band_eV": 0.17, "below_conduction_band_eV": 0.6}, {"charges": "0/-1", "above_valence_band_eV": 0.2, "below_conduction_band_eV": 0.57, "kind": "probably a shallow acceptor"}], "formation_energy_with_fermi_level_at_valence_band_top_eV": {"+1": 3.9, "0": 4.07, "-1": 4.27}, "formation_energy_with_fermi_level_in_mid_gap_eV": 3.88, "growth_for_these_energies": {"favours_the_defect": "most", "chemical_potentials_from_elements_at_0_K_eV": {"C": 0.0, "Bi": -0.62}, "in_equilibrium_with": ["elemental C", "solid LaBi from the Materials Project", "solid LaAu₃ from our own calculations"]}, "unpaired_electrons": {"+1": 0, "0": 1, "-1": 0}}, "structure": {"cell": {"a": 10.334}, "sites": [["La", "12a", 0.375, 0, 0.25], ["Au", "12b", 0.875, 0, 0.25], ["Bi", "16c", 0.0874, 0.0874, 0.0874]], "relaxed_in": "r²SCAN+rVV10", "starting_structure": "a calculated one from the Materials Project"}, "ground_state": {"method": "r²SCAN+rVV10", "program": "our DFT code", "energy_above_hull_meV_per_atom": 0, "magnetic_order": "none"}, "notes_on_the_results": {"notes": ["Aligned by the mean electrostatic potential, HSE06's valence-band top lies 0.11 eV below r²SCAN+rVV10's, and its conduction-band bottom 0.09 eV above r²SCAN+rVV10's, whose gap is 0.58 eV with the supercell's settings. These values leave out spin–orbit coupling, which narrows the ground state's gap by 0.20 eV. Unless it is said below, a deep level stays put while those edges move, so its depth changes by that edge's shift.", "At a charge of +1 and 0 the hole has a wide orbital made of the band's own states, so that hole's energy is counted from the valence-band top, and moves with it from r²SCAN to HSE06.", "At a charge of −1, it has 3 Au at 1.96 to 3.07 Å and 3 La at 2.54 to 3.78 Å, where Bi had 3 Au at 2.91 Å and 6 La at 3.53 to 3.62 Å (of which 3 La are now 4.07 to 4.48 Å away), and lies 1.3 Å off the site, and one Au atom has moved 2.4 Å towards the defect's site. At a charge of 0, with one unpaired electron, it has 2 Au at 1.97 to 2.20 Å and 2 La at 2.56 to 2.62 Å, where Bi had 3 Au at 2.91 Å and 6 La at 3.53 to 3.62 Å (of which 4 La are now 3.84 to 4.54 Å away and 1 Au is now 3.11 Å away), and lies 1.3 Å off the site, and one Au atom has moved 2.5 Å towards the defect's site. At a charge of +1, it has 3 Au at 2.01 to 3.08 Å and 2 La at 2.58 to 2.62 Å, where Bi had 3 Au at 2.91 Å and 6 La at 3.53 to 3.62 Å (of which 4 La are now 4.06 to 4.64 Å away), and lies 1.5 Å off the site, and one Au atom has moved 2.6 Å towards the defect's site.", "The following capture's numbers are only for information, and aren't settled, since a carrier has a wide orbital, which so small a cell confines. At a charge of 0 the defect can capture an electron from the conduction-band bottom, which frees 0.58 eV. The atoms then move, by 2.6 amu^½ Å in mass-weighted distance, and give 0.07 eV to phonons, so the emission peaks at 0.51 eV. They relax too little within the cell for the phonons' energy to be told from noise, but by a classical estimate the band is 0.14 eV wide at half its height at 300 K. As it came, that energy is 16 meV, for a Huang–Rhys factor of 4.5, which is only for information. The two states' parabolas cross 0.92 eV up, which is the classical barrier to capture without light. Any error in HSE06's gap passes into these energies.", "Much of the conduction-band bottom lies on La, whose 4f levels r²SCAN+rVV10 misplaces, so the defect's levels are less sure than usual.", "The level (0/−1) is probably shallow, since nearly all of its depth is the correction for the cell's size. The charge 0 is stable by only 0.01 eV, which is within this method's error, so it may not be stable at all. Only the nearest neighbours are listed, so longer bonds may be left out."]}, "run_times": {"this_property": ["Our DFT code, r²SCAN single point, 2 runs (20 atoms): 20 s (3×3×3 k-mesh) and 44 s (5×5×5 k-mesh) on 4 vCPUs (AMD EPYC).", "Our DFT code, r²SCAN single point with band energies, 2 runs (20 atoms, 4×4×4 k-mesh): 18 s (bands at 20 k-points) and 32 s (bands at 28 k-points) on 16 vCPUs (AMD EPYC).", "Our DFT code, r²SCAN single point with band energies (20 atoms, 4×4×4 k-mesh, bands at 12 k-points): 56 s on 4 vCPUs (AMD EPYC).", "Our DFT code, HSE06 single point with band energies (20 atoms, 3×3×3 k-mesh, bands at 3 k-points): 4.8 min on 16 vCPUs (AMD EPYC).", "Our DFT code, r²SCAN single point with band energies (20 atoms, 32 k-points, bands at 4 k-points): 32 s on 4 vCPUs (AMD EPYC).", "Our DFT code, r²SCAN DFPT Γ-point phonons, permittivity and Born charges with their ground state (20 atoms, 5×5×5 k-mesh, further k-points of its own for the field's response): 5.3 min on 16 vCPUs (AMD EPYC).", "pydefect, finite-size charge corrections, 11 runs: 2 to 4 s each on 4 vCPUs, summing to 28 s.", "Its runs, timed or not, include those on the perfect crystal, and any on an element, but not those behind its hull of competing phases."]}}